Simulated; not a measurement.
{"formula": "Cu5Sn", "space_group": "C2", "property": "optical response and colour of a metal", "method": {"name": "r²SCAN", "program": "dft", "known_error": "In our tests on 21 metals, its reflectance near 633 nm missed the measured one by 4 percentage points in the median, but by 19 to 28 in copper, TiN and AuAl₂, and in an earlier test by 38 in VN."}, "notes": ["The spectrum is that of independent particles, without local fields or spin–orbit coupling. The free electrons' damping isn't calculated, but taken as 0.1 eV. The transitions between bands are smeared by 0.1 eV, and their lifetimes, which would smooth peaks and dips, are left out.", "A reflectance is a flat surface's at normal incidence, and the colour is that of its mirror reflection in daylight. They and ε are means over polarisations. The film is free-standing and has that mean ε, and the sunlight is AM1.5G. The sphere is far smaller than the wavelength, and a value for a range is a mean over photon energy.", "r²SCAN puts the filled d bands of Cu too high, so any transitions from them begin too low, in a true metal by some tenths of an eV.", "The lowest plasmon is taken as the first energy at which ε₁ rises through zero with an ε₂ under 2, or under 5 if that zero is sharp. The strongest peak of energy loss can lie far higher. Over 8 eV ε₁ often grazes zero, so the plasmon can be many eV wide, and another zero could have counted. Its energy hasn't been tested against measurement.", "The remaining notes are on the crystal's structure and ground state.", "r²SCAN puts grey tin, the reference for Sn, about 0.1 eV per atom too far below white tin, the metal (against the real difference in Mehl et al., arXiv:2010.07168). So a metal's formation energy can be about 0.1 eV too high for each Sn atom, as our fit to measured intermetallics also finds, with a wide scatter. That changes its energy above the hull only where elemental Sn is a competing phase."], "values": {"unscreened_plasma_energy_of_free_electrons_eV": 6.83, "least_unscreened_plasma_energy_over_polarisations_eV": 6.66, "polarisation_of_plasmon_and_onset": "none, as they are those of the mean ε", "lowest_plasmon_eV": 13.25, "interband_onset_eV": null, "reflectance_percent": {"450 nm": 55, "550 nm": 60, "633 nm": 76, "650 nm": 78}, "permittivity_at_633_nm": {"ε1": -13, "ε2": 8.6}, "interband_ε2": {"0.5 eV": 122, "0.75 eV": 58, "1 eV": 38, "1.25 eV": 28, "1.5 eV": 13, "2 eV": 7.8, "3 eV": 9.2, "5 eV": 6.7}, "plasmonic_quality_−ε1/ε2_at_633_nm": 1.5, "colour_CIELAB": {"L*": 83, "a*": 10, "b*": 8, "C*": 13}, "sunlight_absorbed_by_an_opaque_piece_percent": 25, "daylight_through_a_10_nm_film_percent": 39, "width_of_hyperbolic_range_eV": 0.0, "absorption_of_a_small_sphere_in_water_um2_per_um3": {"400 to 700 nm": 23, "700 to 1350 nm": 2.2}, "mean_interband_ε2_from_800_to_2500_nm": 44}, "structure": {"cell": {"a": 8.011, "b": 4.579, "c": 5.065, "beta": 121.97}, "sites": [["Cu", "2a", 0, 0, 0], ["Cu", "4c", 0.1604, 0.5157, -0.0009], ["Cu", "4c", 0.1689, 0.6729, 0.504], ["Sn", "2b", 0, 0.1722, 0.5]], "relaxed_in": "r²SCAN", "starting_structure": "a calculated one from the Alexandria database"}, "ground_state": {"method": "r²SCAN", "program": "dft", "energy_above_hull_meV_per_atom": 51, "magnetic_order": "none"}, "notes_on_the_results": {"notes": ["The free electrons' plasma energy is 6.83 eV (7.0 along a, 6.8 along b and 6.7 perpendicular to the ab plane). With the transitions between bands, the lowest plasmon lies at 13.25 eV, where the mean ε₁ rises through zero and ε₂, with the free electrons' part, is 1.2.", "Up to 8 eV, the mean ε₂ of the transitions between bands has a local peak of 11 at 2.6 eV. It is already over 1 at 0.3 eV, the lowest energy that is looked at, so no onset is given. A clear window, in which it stays under 1 just above the plasmon, is looked for only where the plasmon lies under 5 eV.", "At 633 nm, by axis, ε is −15 + 7.7i along b, −14 + 6.9i at 3° from a and −11 + 11i nearly perpendicular to the ab plane. Depending on the polarisation, the reflectance runs from 69 to 80%, a contrast of 11 points.", "The absorption of a small sphere of it in water has no strong, clear peak between 0.5 and 5 eV, but rises to 75 μm² per μm³ by 5 eV. The sphere's plasmon needs ε₁ near −3.5 and a small ε₂.", "The remaining notes are on the crystal's structure and ground state.", "The crystal's structure is within 0.1 Å of space group R32.", "Another structure of this formula, one from our own calculations in space group P-62m, lies 9 meV per atom below the crystal."]}, "run_times": {"this_property": ["r²SCAN single point with independent-particle optics (6 atoms, 800 k-points, 400-point k-mesh for the optics, 82 bands, k·p interpolation between the k-points): 3.7 min on 4 vCPUs (Intel Xeon)."]}}